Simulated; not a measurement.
{"material": "amorphous SiO₂/largely crystalline HfO₂ with an oxide layer of 50% Be and 50% V, at 10.9×10¹⁴ cations/cm²", "family": "thinner and thicker dipole layers between amorphous silica and largely crystalline hafnia", "design": {"dopant": "V", "codopant": "Be", "share": 50, "cations": 12}, "added_cations_1e14_per_cm2": {"Be": 5.44, "V": 5.44}, "method": "Learned potentials made this structure. NEP89 quenched the two films, and PET-MAD relaxed them, and then, with every mass set to 25 u, melted the middle of the stack at 5000 K, held it at 3200 K for 4.5 ps, cooled it to 1400 K in 9 ps and then to 100 K, and relaxed it. r²SCAN in our DFT code at 500 eV (PAW, Γ point, dipole correction) then relaxed it for up to 12 steps, towards 0.12 eV/Å. Atoms tagged 0 stayed where the potentials put them, and those tagged 2 moved as one body. The undoped stacks' and crystalline oxides' values were calculated beforehand in our DFT code, with the same PAW files. A threshold shift is the vacuum step of a blank, which is the same stack with a layer of HfO₂, less this stack's. The blank's layer has as many cations as this one. What HSE06 adds to the blank is taken from a blank with eight. No cell was tested for whether bonds still join the silica to the hafnia.", "check_against_measurements": {"summary": "At these doses this method failed its check, on La, Al and Y. With 4 cations their shifts from the blank were 0.165 V off (root mean square), where predicting no shift gives 0.166, and with 12 they were 0.37 V off, against 0.29. From the stack with no layer, which wasn't the check's zero, they were 0.05 and 0.20 V off. At both doses the three came out in the measured order, and differences between them were 0.04 and 0.31 V off, against 0.26 and 0.47 for predicting none. The measured values were interpolated or scaled from other doses. The other elements, and the gap, thickness and energy, are unchecked.", "properties": {}}, "limits": "There is no silicon channel, gate metal or fixed charge, and the layer was put at the interface by hand. The potentials have no explicit long-range electrostatics. PET-MAD's energies favour large dipoles more than r²SCAN's do, so it probably exaggerates differences between layers. The slab's free faces can set its gap. The melt's height is fixed by an assumed volume for each oxide, which the added thickness mostly repeats.", "zero_of_the_shifts": "The blank only adds HfO₂ to HfO₂, which should shift nothing, yet its vacuum step lies 0.41 ± 0.05 V from that of the stack with no layer, for an unknown cause. So the zero of these shifts is unsure by about that much, and those from the blank were mostly more negative than the measured ones. This layer's mean shift is negative from the blank and positive from the stack with no layer, so the calculation doesn't show which way it moves a threshold.", "cells": 124, "threshold_shift_V": {"mean": -0.042, "standard_error": 0.078}, "added_thickness_angstrom": {"mean": 3.527, "standard_error": 0.027}, "slab_gap_r2SCAN_plus_HSE06_opening_eV": {"mean": 2.968, "standard_error": 0.048}, "energy_per_cation_from_crystalline_oxide_eV": {"mean": 0.162, "standard_error": 0.022}, "single_cells_shifts_V": [-1.42, -0.14, 0.95, 1.64, -0.84, 1.57, 0.23, 0.72, 0.91, 0.19, -0.45, -0.38, 0.27, 1.36, 0.18, -0.42, -1.05, 0.12, 0.71, 0.75, 0.12, 0.68, -1.49, 0.58, -0.15, -0.01, -0.22, 0.59, -0.81, 0.41, -0.24, -0.29, 0.18, 0.07, -0.39, -0.59, 1.05, 0.61, -0.51, 0.85, -0.66, 0.11, -0.95, -0.44, 0.44, 0.98, 0.61, 0.59, 1.24, -0.83, 0.34, -0.77, 0.47, -0.29, 0.45, 0.18, 1.0, 0.27, -0.53, 0.35, -0.71, 0.68, -0.25, -1.55, 0.45, -1.71, -0.34, 0.38, 0.76, -0.32, 0.08, -0.1, 0.33, 1.2, 0.11, 0.58, 0.35, -1.29, -0.1, 1.51, -1.48, 1.12, 0.21, -0.7, 0.11, 0.71, -1.31, 1.74, -0.18, -0.17, 1.25, -1.2, -0.04, 0.05, -1.9, -1.11, -0.66, 0.23, -0.62, -0.44, 0.27, -1.38, -1.11, 0.52, -1.18, -0.93, -1.01, 0.21, -3.2, -0.59, -1.95, -0.26, -0.86, 1.62, -0.26, 0.07, 1.22, 0.14, 1.25, -0.4, -0.33, -1.48, 0.5, 0.35], "report": "Means over 124 cells, each ± its standard error. Learned potentials melted, quenched and relaxed them, and r²SCAN relaxed their middles further.\nLeft out: 4 because the gap was under 0.2 eV.\nThreshold shift from the blank: −0.04 ± 0.08 V. Single cells scatter by 0.87 V, with quartiles of −0.59, +0.07 and +0.54 V.\nThat is a dipole of −0.01 ± 0.02 D for each added cation, counted positive where the hafnia's side is positive.\nFrom the stack with no layer, the shift would be +0.36 ± 0.08 V. At this dose that zero came nearer the measurements, on the three elements that were compared. The two zeros give opposite signs here.\nFormal ionic charges on the same atoms, with no electronic screening, would give −0.27 ± 0.39 V from the blank.\nIn 4 of the cells, HSE06 at fixed atoms moves the shift by −0.03 ± 0.01 V. That isn't included.\nNo measured shift was compared for Be.\nNo measured shift was compared for V.\nBe: effective coordination number 3.2, with Be–O bonds of 1.58 Å. Of its oxygens, 33% also bind Si and 44% Hf. Its depths have a standard deviation of 2.7 Å.\nV: effective coordination number 3.9, with V–O bonds of 1.72 Å. Of its oxygens, 16% also bind Si and 53% Hf. Its depths have a standard deviation of 1.8 Å.\nAgainst the stack with no layer, Si–O–Si bridges change by −1.1 ± 0.2 a cell, and oxygens on just one Si by +2.4 ± 0.4. Against the blank, whose HfO₂ itself opens about two bridges, they change by +1.2 ± 0.2 and −2.4 ± 0.4.\nThickness added to the stack with no layer: +3.53 ± 0.03 Å. The melt was held 3.33 Å taller, by an assumed 30.6 Å³ for each added cation with its oxygen, so this thickness mostly repeats an input.\nGap of the whole slab: 2.97 ± 0.05 eV, against 5.10 in the blank. It is r²SCAN's mean of 1.79 eV, plus the 1.18 eV that HSE06 adds in 4 of the cells.\nIn r²SCAN the highest filled state lies 94% on O, with 26% in the two unmelted outer layers. In r²SCAN the lowest empty state lies 72% on V, 26% on O, with 0% in the two unmelted outer layers. A state's shares are as our DFT code divides it among the atoms, and another division would give other shares.\nEnergy to take in a cation from BeO (space group 186, relaxed in r²SCAN in VASP) and V₂O₅ (space group 59, relaxed in r²SCAN in VASP): +0.16 ± 0.02 eV. It includes what the fast quench leaves in the glass.\nThe blank's layer has as many cations as this one. What HSE06 adds to the blank is taken from a blank with eight. No cell was tested for whether bonds still join the silica to the hafnia.\nr²SCAN's root mean square force on the melted atoms was 0.20 eV/Å before it relaxed them. The largest force left in a cell has a median of 0.10 eV/Å, and is at most 2.58.", "run_times": ["melt and quench of 2 cells with the learned potential PET-MAD, 64 runs (177 atoms): 2,160 to 5,797 s each on 4 vCPUs (AMD EPYC, Intel Xeon).", "r²SCAN relaxation in our DFT code, 128 runs (177 atoms): 133 to 955 s each on 16 vCPUs (AMD EPYC, Intel Xeon).", "HSE06 single point in our DFT code, 4 runs (177 atoms): 702 to 1,275 s each on 16 vCPUs (AMD EPYC, Intel Xeon)."]}